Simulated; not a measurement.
{"series": "CH3N(CH3)CHCH2*, on the clean faces of conductors", "what_changes": "the face", "about": "These values are gathered from the members' own records, and the series may have further members that aren't given here. A pair of members is compared in the methods that have both. The methods disagree on it if two put it in opposite orders, each by more than any stated margin, and it's otherwise too close to tell if one is within that margin. Signs are counted likewise. A percentage is null where the mean size is within the margin. Agreement between methods doesn't show that they're right.", "quantities": [{"quantity": "the energy of CH3N(CH3)CHCH2(g) → CH3N(CH3)CHCH2*, in eV", "methods_and_checks": ["Plane-wave PAW DFT. rev-vdW-DF2 made the structures and vibrations, from starts that learned potentials proposed, and r²SCAN+rVV10, optB88-vdW and RPBE are single points on those structures. optB88-vdW is close kin to rev-vdW-DF2, so their agreement shows little, and RPBE has no dispersion, so it binds large fragments too weakly. A star marks what is adsorbed. Each fragment is alone in its cell on a clean face, where a film that grows is crowded and rough. Energies are electronic, with no zero-point energy unless they say so. Against 9 binding energies of H, O and small molecules on Ru, Rh and Ir, derived from measurements, the mean absolute error was 0.33 eV (29% of the mean size) in rev-vdW-DF2, 0.49 (43%) in r²SCAN+rVV10, 0.33 (29%) in optB88-vdW and 0.29 (25%) in RPBE. In rev-vdW-DF2, all of them were too strong. RPBE's error is mostly that of NH₃ and two alkanes, which it binds too weakly or not at all. In rev-vdW-DF2, 7 differences between them of over 0.2 eV (0.61 on average) were 25% off, and 100% had the right sign. So rev-vdW-DF2 missed our pass mark (0.2 eV and 25%, with differences under 50% off and 85% right in sign). Trends between faces are barely tested. No measured case had a halogen, a precursor or a large ligand, or was on Mo or a compound."], "members": [{"member": "NiAl(100)", "rev-vdW-DF2": -2.42, "r²SCAN+rVV10": -2.64, "optB88-vdW": -2.5, "RPBE": -1.23}, {"member": "NiAl(110)", "rev-vdW-DF2": -0.94, "r²SCAN+rVV10": -1.17, "optB88-vdW": -0.91, "RPBE": 0.31}, {"member": "NiSi(010)", "rev-vdW-DF2": -2.05, "r²SCAN+rVV10": -2.47, "optB88-vdW": -2.03, "RPBE": -0.72}, {"member": "Ni₂Al₃(10-11)", "rev-vdW-DF2": -2.22, "r²SCAN+rVV10": -2.39, "optB88-vdW": -2.3, "RPBE": -1.12}], "agreement": {"margin": 0.05, "all methods but RPBE": {"on_each_member's_sign": {"agree": 4, "disagree": 0}, "on_each_pair's_order": {"agree": 5, "disagree": 1}}, "all methods": {"on_each_member's_sign": {"agree": 3, "disagree": 1}, "on_each_pair's_order": {"agree": 5, "disagree": 1}}, "r²SCAN+rVV10 against rev-vdW-DF2": {"on_each_member's_sign": {"agree": 4, "disagree": 0}, "on_each_pair's_order": {"agree": 5, "disagree": 1}, "mean_difference": -0.26, "mean_absolute_difference_as_percent_of_the_mean_size": 13.6, "mean_absolute_difference_in_changes_between_members_as_percent_of_their_mean_size": 16.5}, "optB88-vdW against rev-vdW-DF2": {"on_each_member's_sign": {"agree": 4, "disagree": 0}, "on_each_pair's_order": {"agree": 6, "disagree": 0}, "mean_difference": -0.0275, "mean_absolute_difference_as_percent_of_the_mean_size": 2.8, "mean_absolute_difference_in_changes_between_members_as_percent_of_their_mean_size": 9.3}, "RPBE against rev-vdW-DF2": {"on_each_member's_sign": {"agree": 3, "disagree": 1}, "on_each_pair's_order": {"agree": 6, "disagree": 0}, "mean_difference": 1.22, "mean_absolute_difference_as_percent_of_the_mean_size": 63.8, "mean_absolute_difference_in_changes_between_members_as_percent_of_their_mean_size": 16.3}}}]}